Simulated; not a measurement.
{"formula": "Sc2Ti4Al3N3", "space_group": "C2/c", "property": "electric field gradients and quadrupole couplings", "method": {"name": "r²SCAN", "program": "dft", "known_error": "In our tests on 74 crystals, 83 quadrupole couplings of various elements lay typically 10% from the measured ones, and within 25% four times in five, though small ones can be far off."}, "notes": ["The gradients are for atoms at rest. Vzz is the tensor's principal value of largest size. A coupling is the size of eQVzz/h, for the isotope's tabulated quadrupole moment Q (Stone, IAEA, INDC(NDS)-0833, 2021). A site's number counts its element's sites in the structure's order."], "caution": "Some of these results are doubtful; see the notes after them.", "values": {"sites": {"Sc": {"Vzz_1e21_V_per_m2": 2.47, "asymmetry": 0.13, "isotope": "45Sc", "quadrupole_coupling_size_MHz": 13.2, "highest_NQR_line_MHz": 2.82}, "Ti1": {"Vzz_1e21_V_per_m2": 1.47, "asymmetry": 0.36, "isotope": "49Ti", "quadrupole_coupling_size_MHz": 8.75, "highest_NQR_line_MHz": 1.85}, "Ti2": {"Vzz_1e21_V_per_m2": 1.5, "asymmetry": 0.29, "isotope": "49Ti", "quadrupole_coupling_size_MHz": 8.93, "highest_NQR_line_MHz": 1.9}, "Al1": {"Vzz_1e21_V_per_m2": -3.25, "asymmetry": 0.61, "Vzz_axis": "at 89° to its shortest bond (to Al)", "isotope": "27Al", "quadrupole_coupling_size_MHz": 11.5, "highest_NQR_line_MHz": 3.25}, "Al2": {"Vzz_1e21_V_per_m2": -3.35, "asymmetry": 0.61, "Vzz_axis": "at 89° to its shortest bond (to Al)", "isotope": "27Al", "quadrupole_coupling_size_MHz": 11.9, "highest_NQR_line_MHz": 3.35}, "N1": {"Vzz_1e21_V_per_m2": 0.91, "asymmetry": 0.04, "isotope": "14N", "quadrupole_coupling_size_MHz": 0.45, "highest_NQR_line_MHz": 0.341}, "N2": {"Vzz_1e21_V_per_m2": -0.61, "asymmetry": 0.41, "isotope": "14N", "quadrupole_coupling_size_MHz": 0.303, "highest_NQR_line_MHz": 0.258}}}, "structure": {"cell": {"a": 9.271, "b": 5.35, "c": 13.896, "beta": 103.02}, "sites": [["Sc", "8f", 0.0463, 0.0806, 0.8986], ["Ti", "8f", 0.1092, 0.4108, 0.0775], ["Ti", "8f", 0.2269, 0.4192, 0.4225], ["Al", "4e", 0, 0.4471, 0.25], ["Al", "8f", 0.2347, 0.1505, 0.2505], ["N", "4c", 0.25, 0.25, 0], ["N", "8f", 0.0836, 0.251, 0.5]], "relaxed_in": "r²SCAN", "starting_structure": "a calculated one from the Open Quantum Materials Database"}, "ground_state": {"method": "r²SCAN", "program": "dft", "energy_above_hull_meV_per_atom": 9, "magnetic_order": "none"}, "notes_on_the_results": {"notes": ["By Löwdin's projections, Al1's p orbital along the axis of Vzz holds 1.09 electrons, and the two across it 0.77 each on average; Al2's p orbital along the axis of Vzz holds 1.09 electrons, and the two across it 0.77 each on average. These counts move charge from anions to cations, so they compare only between sites with like neighbours, and to about 0.03 electron. In our tests such counts followed large changes of a gradient, but not always those of about 10%.", "At Sc, Ti1, Ti2, N1 and N2, a coarser mesh of k-points may change the gradient by up to a quarter, or by 0.04 × 10²¹ V/m² where it is small."]}, "run_times": {"this_property": ["r²SCAN single point with electric field gradients, 2 runs (24 atoms): 20 s (288 k-points) and 38 s (576 k-points) on 16 vCPUs (AMD EPYC).", "r²SCAN single point (24 atoms, 288 k-points): 30 s on 16 vCPUs (AMD EPYC).", "Together these used 23 vCPU-minutes."]}}